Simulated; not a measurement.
{"formula": "Ca3Au4In7", "space_group": "C2/m", "property": "Bader charges", "method": {"name": "r²SCAN, with Bader's analysis of the density", "program": "our DFT code", "known_error": "In our tests on over 100 crystals, our DFT code's and VASP's mean charges of an element differed by 0.01 e in the median, and by about 0.3 e at most, in perchlorates, where our DFT code's match a calculation with all the electrons."}, "notes": ["Sites are numbered by element in the order of the structure's list, and are given only where an element's atoms differ by 0.05 e or more.", "A Bader charge is not an oxidation state: in a salt it's usually smaller, and in an alloy it also counts how the atoms share the space.", "Our own script averages the atoms' charges, and gives any maximum of the density on a bond between two like atoms of a non-metal or metalloid to those atoms.", "Electrons between the atoms, as in an electride, count as an atom's unless the density has a maximum there.", "The values leave out spin–orbit coupling."], "values": {"mean_charges_e": {"Ca": 1.43, "Au": -1.29, "In": 0.13}, "charges_of_unlike_sites_e": {"Ca1": 1.48, "Ca2": 1.4, "Au1": -1.26, "Au2": -1.33, "In1": -0.12, "In2": 0.11, "In3": 0.28, "In4": 0.1}, "mean_basin_volumes_Å3": {"Ca": 15.0, "Au": 29.7, "In": 23.9}}, "structure": {"cell": {"a": 17.053, "b": 4.531, "c": 10.537, "beta": 125.56}, "sites": [["Ca", "2a", 0, 0, 0], ["Ca", "4i", 0.3054, 0, 0.2986], ["Au", "4i", 0.1221, 0, 0.8379], ["Au", "4i", 0.3401, 0, 0.7337], ["In", "2c", 0, 0, 0.5], ["In", "4i", 0.1603, 0, 0.4269], ["In", "4i", 0.322, 0, 0.974], ["In", "4i", 0.4934, 0, 0.7035]], "relaxed_in": "r²SCAN", "starting_structure": "a calculated one from the Alexandria database"}, "ground_state": {"method": "r²SCAN", "program": "our DFT code", "energy_above_hull_meV_per_atom": 21, "magnetic_order": "none"}, "run_times": {"this_property": ["Our DFT code, r²SCAN single point with Bader charges (14 atoms, 288 k-points): 22 s on 16 vCPUs (AMD EPYC)."]}}